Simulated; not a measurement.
{"series": "Mo(CH3)Cl3* → MoCl3* + CH3*, on the clean faces of conductors", "what_changes": "the face", "about": "These values are gathered from the members' own records, and the series may have further members that aren't given here. A pair of members is compared in the methods that have both. The methods disagree on it if two put it in opposite orders, each by more than any stated margin, and it's otherwise too close to tell if one is within that margin. Signs are counted likewise. A percentage is null where the mean size is within the margin. Agreement between methods doesn't show that they're right.", "quantities": [{"quantity": "the reaction's energy, in eV", "methods_and_checks": ["Plane-wave PAW DFT. rev-vdW-DF2 made the structures and vibrations, from starts that learned potentials proposed, and r²SCAN+rVV10, optB88-vdW and RPBE are single points on those structures. optB88-vdW is close kin to rev-vdW-DF2, so their agreement shows little, and RPBE has no dispersion, so it binds large fragments too weakly. A star marks what is adsorbed. Each fragment is alone in its cell on a clean face, where a film that grows is crowded and rough. Energies are electronic, with no zero-point energy unless they say so. Against 9 binding energies of H, O and small molecules on Ru, Rh and Ir, derived from measurements, the mean absolute error was 0.33 eV (29% of the mean size) in rev-vdW-DF2, 0.49 (43%) in r²SCAN+rVV10, 0.33 (29%) in optB88-vdW and 0.29 (25%) in RPBE. In rev-vdW-DF2, all of them were too strong. RPBE's error is mostly that of NH₃ and two alkanes, which it binds too weakly or not at all. In rev-vdW-DF2, 7 differences between them of over 0.2 eV (0.61 on average) were 25% off, and 100% had the right sign. So rev-vdW-DF2 missed our pass mark (0.2 eV and 25%, with differences under 50% off and 85% right in sign). Trends between faces are barely tested. No measured case had a halogen, a precursor or a large ligand, or was on Mo or a compound. In all 26 whole reactions that were checked against tabulated enthalpies (of metal halides, carbonyls and RuO₄), all four methods put the way from the gaseous precursor to the film too far uphill, by a mean 1.6 to 1.9 eV a molecule (47% to 57% of the mean size). Their spread doesn't show this error, and how it's shared among the steps is unknown."], "members": [{"member": "Mo(110)", "rev-vdW-DF2": 0.21, "r²SCAN+rVV10": 0.16, "optB88-vdW": 0.23, "RPBE": 0.12}, {"member": "Mo(111)", "rev-vdW-DF2": -0.58, "r²SCAN+rVV10": -0.56, "optB88-vdW": -0.66, "RPBE": -0.97}], "agreement": {"margin": 0.05, "all methods but RPBE": {"on_each_member's_sign": {"agree": 2, "disagree": 0}, "on_each_pair's_order": {"agree": 1, "disagree": 0}}, "all methods": {"on_each_member's_sign": {"agree": 2, "disagree": 0}, "on_each_pair's_order": {"agree": 1, "disagree": 0}}, "r²SCAN+rVV10 against rev-vdW-DF2": {"on_each_member's_sign": {"agree": 2, "disagree": 0}, "on_each_pair's_order": {"agree": 1, "disagree": 0}, "mean_difference": -0.015, "mean_absolute_difference_as_percent_of_the_mean_size": 8.9, "mean_absolute_difference_in_changes_between_members_as_percent_of_their_mean_size": 8.9}, "optB88-vdW against rev-vdW-DF2": {"on_each_member's_sign": {"agree": 2, "disagree": 0}, "on_each_pair's_order": {"agree": 1, "disagree": 0}, "mean_difference": -0.03, "mean_absolute_difference_as_percent_of_the_mean_size": 12.7, "mean_absolute_difference_in_changes_between_members_as_percent_of_their_mean_size": 12.7}, "RPBE against rev-vdW-DF2": {"on_each_member's_sign": {"agree": 2, "disagree": 0}, "on_each_pair's_order": {"agree": 1, "disagree": 0}, "mean_difference": -0.24, "mean_absolute_difference_as_percent_of_the_mean_size": 60.8, "mean_absolute_difference_in_changes_between_members_as_percent_of_their_mean_size": 38.0}}}, {"quantity": "the barrier, as the rise from the reactants to the highest of them, the top and the products, in eV", "methods_and_checks": ["Plane-wave PAW DFT. rev-vdW-DF2 made the structures and vibrations, from starts that learned potentials proposed, and r²SCAN+rVV10, optB88-vdW and RPBE are single points on those structures. optB88-vdW is close kin to rev-vdW-DF2, so their agreement shows little, and RPBE has no dispersion, so it binds large fragments too weakly. A star marks what is adsorbed. Each fragment is alone in its cell on a clean face, where a film that grows is crowded and rough. Energies are electronic, with no zero-point energy unless they say so. Against 15 barriers of small molecules on Ru, Rh, Ir and NiAl, derived from measurements (three are those of functionals that match molecular beams, one of them RPBE), the mean absolute error was 0.41 eV (46% of the mean size) in rev-vdW-DF2, 0.50 (55%) in r²SCAN+rVV10, 0.35 (39%) in optB88-vdW and 0.16 (18%) in RPBE. On average rev-vdW-DF2 put the 7 from the gas 0.56 eV (77%) too low, the 5 splittings on the surface 0.29 eV (31%) too low and the 3 recombinations 0.28 eV (22%) too high. In rev-vdW-DF2, 29 differences between them of over 0.2 eV (0.87 on average) were 58% off, and 86% had the right sign. So rev-vdW-DF2 missed our pass mark (0.2 eV and 25%, with differences under 50% off and 85% right in sign). RPBE met it. Trends between faces are barely tested. No measured case had a halogen, a precursor or a large ligand, or was on Mo or a silicide. In all 26 whole reactions that were checked against tabulated enthalpies (of metal halides, carbonyls and RuO₄), all four methods put the way from the gaseous precursor to the film too far uphill, by a mean 1.6 to 1.9 eV a molecule (47% to 57% of the mean size). Their spread doesn't show this error, and how it's shared among the steps is unknown."], "members": [{"member": "Mo(110)", "note": "Further bonds part past its top. ", "rev-vdW-DF2": 0.21, "r²SCAN+rVV10": 0.16, "optB88-vdW": 0.23, "RPBE": 0.25}, {"member": "Mo(111)", "note": "On the lowest proposed path DFT couldn't converge this step's saddle, so the barrier is only an estimate, which may be too high or too low. Further bonds part past its top.", "rev-vdW-DF2": 0.0, "r²SCAN+rVV10": 0.02, "optB88-vdW": 0.0, "RPBE": 0.0}], "agreement": {"margin": 0.05, "all methods but RPBE": {"on_each_member's_sign": {"agree": 1, "disagree": 0, "too_close_to_tell": 1}, "on_each_pair's_order": {"agree": 1, "disagree": 0}}, "all methods": {"on_each_member's_sign": {"agree": 1, "disagree": 0, "too_close_to_tell": 1}, "on_each_pair's_order": {"agree": 1, "disagree": 0}}, "r²SCAN+rVV10 against rev-vdW-DF2": {"on_each_member's_sign": {"agree": 1, "disagree": 0, "too_close_to_tell": 1}, "on_each_pair's_order": {"agree": 1, "disagree": 0}, "mean_difference": -0.015, "mean_absolute_difference_as_percent_of_the_mean_size": 33.3, "mean_absolute_difference_in_changes_between_members_as_percent_of_their_mean_size": 33.3}, "optB88-vdW against rev-vdW-DF2": {"on_each_member's_sign": {"agree": 1, "disagree": 0, "too_close_to_tell": 1}, "on_each_pair's_order": {"agree": 1, "disagree": 0}, "mean_difference": 0.01, "mean_absolute_difference_as_percent_of_the_mean_size": 9.5, "mean_absolute_difference_in_changes_between_members_as_percent_of_their_mean_size": 9.5}, "RPBE against rev-vdW-DF2": {"on_each_member's_sign": {"agree": 1, "disagree": 0, "too_close_to_tell": 1}, "on_each_pair's_order": {"agree": 1, "disagree": 0}, "mean_difference": 0.02, "mean_absolute_difference_as_percent_of_the_mean_size": 19.0, "mean_absolute_difference_in_changes_between_members_as_percent_of_their_mean_size": 19.0}}}]}